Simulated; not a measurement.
{"formula": "MgZnSe2", "space_group": "Pmn2_1", "property": "phonon spectrum", "method": {"name": "harmonic phonons by finite displacements in r²SCAN+rVV10", "program": "The DFT code for the forces and phonopy 4.13 for the interpolation, with our own scripts for the force constants and sums", "known_error": "In our tests of r²SCAN on insulators without moments, the highest optical frequency at Γ, without any longitudinal shift, was typically 1.3% from the measured one (91 crystals) and the entropy at 298 K 1.2% (62), with nine in ten within about 6 and 4%, but one soft polar mode was 30% too low."}, "notes": ["The force constants are from frozen waves at 8 distinct wavevectors, on a superlattice that is at least 8 Å across.", "The LO–TO splitting is from Born charges and ε∞ found by perturbation theory with r²SCAN.", "The optical frequencies at Γ are without the shift of the longitudinal modes.", "On a superlattice under 10 Å across the displacements may be off by 5% or more, since it has few of the long waves on which they rest.", "The sums over the modes are given whether or not the crystal survives to each temperature, and leave out anharmonicity and thermal expansion.", "An instability between the calculated wavevectors could be missed, as could a weak one to a uniform strain.", "The Debye temperature is that of a Debye spectrum with the same mean frequency, and can lie far from the usual one, which rests on the sound waves.", "The dispersion's lines are in the reciprocal axes of the conventional cell, and run from Γ up to the wave that doubles the primitive cell. A point with * is interpolated, which is least sure for the lowest branches, and can make a real mode imaginary. At ζ = 0 the longitudinal modes have their shift for that direction. On a superlattice under 10 Å across, a low mode with * can be off by half or more, as one was in our test of HfVGe.", "Wavevectors q are in the reciprocal axes of the conventional cell.", "The remaining notes are on the crystal's structure and ground state.", "The gap in r²SCAN+rVV10 is typically 20 to 30% too narrow, by our tests."], "values": {"has_imaginary_modes": false, "highest_frequency_cm-1": 338, "optical_frequencies_at_gamma_cm-1": [53, 54, 54, 73, 81, 100, 151, 167, 183, 193, 194, 196, 200, 210, 211, 279, 287, 289, 289, 299, 304], "highest_longitudinal_frequency_at_gamma_cm-1": 338, "frequencies_at_zone_boundary_cm-1": {"q = (0, 1/2, 0)": [38, 43, 44, 53, 67, 71, 87, 94, 110, 111, 162, 168, 194, 196, 201, 202, 212, 222, 279, 282, 286, 288, 310, 337], "q = (0, 0, 1/2)": [43, 43, 44, 44, 67, 67, 67, 67, 113, 113, 174, 174, 194, 194, 204, 204, 218, 218, 287, 287, 293, 293, 320, 320], "q = (1/2, 1/2, 0)": [54, 54, 75, 75, 81, 81, 98, 98, 150, 150, 175, 175, 196, 196, 201, 201, 210, 210, 282, 282, 289, 289, 309, 309], "q = (0, 1/2, 1/2)": [56, 56, 65, 65, 66, 66, 80, 80, 126, 126, 143, 143, 194, 194, 207, 207, 220, 220, 286, 286, 287, 287, 326, 326], "q = (1/2, 0, 1/2)": [60, 60, 66, 66, 86, 86, 100, 100, 157, 157, 171, 171, 196, 196, 201, 201, 209, 209, 282, 282, 292, 292, 312, 312], "q = (1/2, 1/2, 1/2)": [64, 64, 66, 66, 69, 69, 74, 74, 170, 170, 179, 179, 196, 196, 200, 200, 208, 208, 285, 285, 291, 291, 318, 318], "q = (1/2, 0, 0)": [77, 77, 78, 78, 96, 96, 103, 103, 137, 137, 170, 170, 191, 191, 204, 204, 210, 210, 279, 279, 291, 291, 305, 305]}, "dispersion_cm-1": {"(ζ, 0, 0)": {"ζ = 0": [0, 0, 0, 53, 54, 54, 73, 81, 100, 151, 167, 183, 193, 194, 200, 210, 211, 216, 279, 287, 289, 299, 304, 323], "ζ = 1/8*": [19, 21, 42, 59, 69, 69, 82, 84, 99, 151, 164, 179, 189, 199, 200, 209, 210, 217, 278, 287, 289, 297, 302, 322], "ζ = 1/4*": [39, 42, 67, 79, 87, 90, 95, 96, 107, 152, 157, 172, 186, 199, 204, 206, 208, 217, 278, 285, 291, 292, 298, 320], "ζ = 3/8*": [60, 61, 79, 87, 89, 96, 101, 113, 117, 149, 160, 170, 186, 197, 203, 204, 210, 214, 278, 281, 289, 294, 297, 314], "ζ = 1/2": [77, 77, 78, 78, 96, 96, 103, 103, 137, 137, 170, 170, 191, 191, 204, 204, 210, 210, 279, 279, 291, 291, 305, 305]}, "(0, ζ, 0)": {"ζ = 0": [0, 0, 0, 53, 54, 54, 73, 81, 100, 151, 167, 183, 194, 196, 200, 202, 210, 217, 279, 287, 289, 295, 299, 338], "ζ = 1/8*": [11, 12, 28, 52, 57, 60, 73, 78, 101, 147, 166, 182, 194, 196, 200, 201, 211, 218, 279, 287, 289, 292, 302, 338], "ζ = 1/4*": [23, 24, 49, 53, 61, 69, 73, 75, 104, 136, 165, 178, 194, 196, 199, 202, 212, 220, 278, 286, 288, 288, 305, 338], "ζ = 3/8*": [32, 36, 46, 61, 65, 72, 75, 88, 106, 123, 163, 171, 194, 196, 200, 202, 212, 222, 279, 284, 286, 288, 308, 337], "ζ = 1/2": [38, 43, 44, 53, 67, 71, 87, 94, 110, 111, 162, 168, 194, 196, 201, 202, 212, 222, 279, 282, 286, 288, 310, 337]}, "(0, 0, ζ)": {"ζ = 0": [0, 0, 0, 53, 54, 54, 73, 81, 100, 151, 167, 183, 193, 194, 196, 205, 211, 222, 287, 289, 289, 299, 304, 320], "ζ = 1/8*": [13, 13, 30, 54, 54, 54, 73, 78, 95, 154, 163, 180, 194, 196, 196, 205, 212, 222, 287, 289, 289, 298, 307, 320], "ζ = 1/4*": [25, 25, 52, 52, 57, 58, 72, 74, 86, 152, 162, 178, 194, 195, 201, 205, 213, 221, 287, 288, 289, 297, 312, 321], "ζ = 3/8*": [35, 35, 49, 49, 63, 65, 70, 75, 89, 135, 169, 176, 194, 195, 204, 205, 215, 220, 287, 288, 291, 295, 317, 321], "ζ = 1/2": [43, 43, 44, 44, 67, 67, 67, 67, 113, 113, 174, 174, 194, 194, 204, 204, 218, 218, 287, 287, 293, 293, 320, 320]}}, "density_of_states": {"bin_width_cm-1": 20, "percent_of_modes": [0, 2, 7, 14, 9, 3, 2, 5, 7, 8, 17, 0, 0, 2, 14, 7, 1]}, "mean_frequency_cm-1": 173, "mean_frequency_by_element_cm-1": {"Mg": 257, "Zn": 143, "Se": 147}, "debye_temperature_of_the_mean_frequency_K": 333, "widest_gap_cm-1": 55, "branch_groups": [{"branches": 18, "range_cm-1": [0, 222], "kinetic_energy_percent": {"Se": 61, "Zn": 33}}, {"branches": 6, "range_cm-1": [277, 338], "kinetic_energy_percent": {"Mg": 81, "Se": 18}}], "zero_point_energy_meV_per_atom": 32.3, "vibrational_free_energy_meV_per_atom": {"50 K": 31, "100 K": 27, "200 K": 7, "298 K": -24, "600 K": -161, "1000 K": -401}, "vibrational_entropy_J_per_K_mol_atoms": {"50 K": 4.6, "100 K": 12.5, "200 K": 25.5, "298 K": 34.4, "600 K": 51.2, "1000 K": 63.8}, "isochoric_heat_capacity_J_per_K_mol_atoms": {"50 K": 7.8, "100 K": 15.3, "200 K": 21.5, "298 K": 23.2, "600 K": 24.5, "1000 K": 24.8}, "isochoric_specific_heat_at_298_K_J_per_g_K": 0.375, "mean_on_site_force_constant_N_per_m": {"Mg": 105, "Zn": 95, "Se": 126}, "rms_displacement_along_one_axis_at_298_K_Å": {"Mg": 0.126, "Zn": 0.123, "Se": 0.112}, "rms_displacement_along_one_axis_at_0_K_Å": {"Mg": 0.061, "Zn": 0.05, "Se": 0.045}, "rms_displacement_by_axis_at_298_K_Å": {"Mg": {"a": 0.126, "b": 0.122, "c": 0.13}, "Zn": {"a": 0.122, "b": 0.125, "c": 0.121}, "Se": {"a": 0.111, "b": 0.112, "c": 0.112}}}, "structure": {"cell": {"a": 4.079, "b": 7.131, "c": 6.657}, "sites": [["Mg", "2a", 0, 0.0864, 0], ["Zn", "2a", 0, 0.4209, 0.499], ["Se", "2a", 0, 0.0958, 0.6168], ["Se", "2a", 0, 0.4262, 0.129]], "relaxed_in": "r²SCAN+rVV10", "starting_structure": "a calculated one from the Alexandria database"}, "ground_state": {"method": "r²SCAN+rVV10", "program": "dft", "energy_above_hull_meV_per_atom": 27, "magnetic_order": "none"}, "notes_on_the_results": {"notes": ["The zone's boundary is listed only where a wave doubles the cell. The softest mode there has 52% of its kinetic energy on Se and 48% on Zn, and moves the atoms mostly along a."]}, "run_times": {"this_property": ["r²SCAN+rVV10 single point, 17 runs (8 atoms, 96 k-points): 15 to 33 s each on 4 vCPUs, summing to 6.7 min.", "r²SCAN+rVV10 single point, 48 runs (16 atoms, 48 k-points): 11 to 22 s each on 16 vCPUs (AMD EPYC), summing to 12 min.", "r²SCAN DFPT permittivity and Born charges with their ground state (8 atoms, 90 k-points, further k-points of its own for the field's response): 33 s on 16 vCPUs (AMD EPYC).", "phonopy, phonon spectrum and thermal properties from given force constants (8 atoms): 2 s on 4 vCPUs (AMD EPYC).", "phonopy, phonon density of states from given force constants (8 atoms): 2 s on 4 vCPUs (AMD EPYC).", "phonopy, phonon dispersion from given force constants (8 atoms): 2 s on 4 vCPUs (AMD EPYC).", "Together these used 3.7 vCPU-hours."]}}